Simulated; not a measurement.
{"formula": "Li2NbO3", "space_group": "C2/m", "property": "refractive index and optical absorption", "method": {"name": "r²SCAN by independent particles, moved to HSE06's gap, without excitons, local fields, phonons or spin–orbit coupling", "program": "dft", "known_error": "In our tests on 54 crystals with direct gaps over 1.2 eV, it missed the refractive index measured below the gap by 3% on average, while Abbe numbers were about a quarter too high, and absorption near the edge was often only half the measured."}, "notes": ["The onsets share the error of HSE06's gap. In our tests on 150 semiconductors to which it gave 1 to 4 eV, HSE06 missed the measured gap by 0.3 eV on average, and was up to about 1 eV too narrow in ionic ones.", "Coordinates of k are in the reciprocal axes of the conventional cell."], "structure": {"cell": {"a": 5.215, "b": 8.829, "c": 5.223, "beta": 107.83}, "sites": [["Li", "2a", 0, 0, 0], ["Li", "2d", 0, 0.5, 0.5], ["Li", "4g", 0, 0.3435, 0], ["Nb", "4h", 0, 0.1494, 0.5], ["O", "4i", 0.2538, 0, 0.7631], ["O", "8j", 0.237, 0.1733, 0.2733]], "relaxed_in": "r²SCAN", "starting_structure": "a calculated one from the Open Quantum Materials Database"}, "values": {"refractive_index_at_long_wavelengths": 2.26, "electronic_permittivity": 5.12, "refractive_index_at_589_nm": 2.9, "refractive_index_at_589_nm_by_polarisation": {"at 30° from c": 2.12, "at 13° from a": 2.6, "along b": 3.75}, "birefringence_at_long_wavelengths": 0.573, "birefringence_at_589_nm": 1.634, "abbe_number": null, "onset_of_direct_absorption_at_1_per_μm_eV": 2.12, "onset_above_band_gap_eV": 0.48, "onset_of_direct_absorption_at_10_per_μm_eV": 2.15, "direct_absorption_at_589_nm_per_μm": 0, "efficiency_of_an_ideal_solar_cell_0.5_μm_thick_by_direct_absorption_percent": 14.0}, "ground_state": {"method": "r²SCAN", "program": "dft", "energy_above_hull_meV_per_atom": 76, "magnetic_order": "none"}, "notes_on_the_results": {"notes": ["Every transition is moved up by 0.91 eV, which makes the least direct gap 2.12 eV, as in HSE06. The band gap in HSE06 is 1.64 eV, and without phonons nothing is absorbed between the two.", "The transition across r²SCAN's least direct gap, at a point near k = (0.37, 0.43, −0.6), is weak: its Kane energy 2|p|²/m is 0.13 eV, as a mean over polarisations. The first transition at that point whose mean Kane energy is 1 eV or more lies 2.41 eV higher. But absorption is strong just above that gap, so the transition across the least direct gap doesn't describe the edge.", "The polarisations' onsets lie close together: their spread, from where one reaches 1 per μm to where all do, is 0.04 eV.", "Up to 9 eV, the mean ε₂, smoothed, has peaks of 2.8 at 2.3 eV, 1.4 at 3.0 eV, 6.2 at 4.5 eV and 4.7 at 6.6 eV.", "The mean index doesn't rise from 656 nm to 486, where it is 2.49 and 2.12, so it has no Abbe number.", "Sunlight (AM1.5G) offers 24.4 mA/cm² above the band gap of 1.64 eV, of which a film 500 nm thick on a mirror, with no reflection at its front, absorbs 11.5 by direct transitions. With only the radiative loss of a perfect absorber with that gap, a film's efficiency would be 14.0%. With so indirect a gap a real film also absorbs with a phonon's help, as silicon does, and could be far more efficient.", "The remaining notes are on the crystal's structure and ground state.", "At its size, the gap in r²SCAN is typically 20 to 40% too narrow, by our tests, and can be under half the real one."]}, "run_times": {"this_property": ["HSE06 single point with band energies (12 atoms, 135 k-points, bands at 5 k-points): 23 s on 16 vCPUs (AMD EPYC).", "r²SCAN single point with independent-particle optics, 2 runs (12 atoms, 288 k-points): 18 s (1 k-point for the optics, 26 empty bands) and 3.5 min (39 empty bands) on 4 vCPUs (AMD EPYC).", "Together these used 21 vCPU-minutes."]}}